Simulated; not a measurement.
{"formula": "PdPtIn", "space_group": "P2_1/m", "property": "plasma frequency and Fermi velocity", "method": {"name": "r²SCAN", "program": "The DFT code and BoltzTraP2 26.3.1", "known_error": "In our tests on 28 metals, its plasma frequencies missed the measured ones by 13% in the median and were mostly too high, most of all in the magnets Fe and FeSn, at 1.7 and 2.6 times the measured."}, "notes": ["BoltzTraP2 interpolated the bands from 1576 irreducible k-points. The sums over the Fermi surface are at 300 K, without spin–orbit coupling. The plasma frequency is Drude's, unscreened. All electrons are taken to have one mean free path λ, which isn't calculated. Correlations that make electrons heavier are left out."], "values": {"plasma_frequency_eV": 6.32, "rms_fermi_velocity_1e5_m_per_s": 8.04, "resistivity_times_mean_free_path_1e-16_ohm_m2": 10.2, "lowest_plasma_frequency_eV": 5.87, "highest_plasma_frequency_eV": 6.71, "resistivity_times_mean_free_path_along_best_axis_1e-16_ohm_m2": 8.82, "resistivity_times_mean_free_path_along_worst_axis_1e-16_ohm_m2": 11.8}, "structure": {"cell": {"a": 4.916, "b": 4.703, "c": 4.921, "beta": 118.63}, "sites": [["Pd", "2e", 0.1617, 0.25, 0.0087], ["Pt", "2e", 0.8299, 0.25, 0.3551], ["In", "2e", 0.5058, 0.25, 0.7061]], "relaxed_in": "r²SCAN", "starting_structure": "a calculated one from the Alexandria database"}, "ground_state": {"method": "r²SCAN", "program": "dft", "energy_above_hull_meV_per_atom": 88, "magnetic_order": "none"}, "notes_on_the_results": {"notes": ["The plasma frequency is 6.71 eV along b, 6.34 at 8° from the normal to the ab plane and 5.87 at 8° from a, with a root mean square of 6.32. On their own k-mesh, these sums have 0.39 states per eV and atom at the Fermi level.", "The resistivity times λ is 8.82 × 10⁻¹⁶ Ω m² along b, 10.3 at 2° from the normal to the ab plane and 11.8 at 2° from a, with a harmonic mean of 10.2.", "The remaining notes are on the crystal's structure and ground state.", "Another structure of this formula, one from Alexandria in space group C2/m, lies 65 meV per atom below the crystal."]}, "run_times": {"this_property": ["r²SCAN single point with band energies (6 atoms, 448 k-points, bands at 219 k-points): 48 s on 4 vCPUs (Intel Xeon).", "r²SCAN single point with band energies, 4 runs (6 atoms, 448 k-points): from 5 s (bands at 586 k-points) to 21 s (bands at 320 k-points) on 16 vCPUs, summing to 62 s.", "BoltzTraP2, band interpolation and Boltzmann transport, 3 runs (6 atoms, 5 bands): from 8 s (586 irreducible k-points) to 14 s (1,576 irreducible k-points) on 4 vCPUs (AMD EPYC), summing to 32 s.", "Together these used 22 vCPU-minutes."]}}